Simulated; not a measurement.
{"formula": "LiAl3", "space_group": "Pm-3m", "property": "formation and cohesive energy", "units": {"formation energy": "eV per atom", "cohesive energy": "eV per atom"}, "notes": ["These energies are for 0 K, without zero-point motion, and without spin–orbit coupling unless their method names it.", "The starting structure is a calculated one from the Materials Project, with 4 atoms in the primitive cell.", "A method without structure_from relaxed the crystal itself. Its time sums all of its runs on this crystal, with any search of magnetic orders. A method with structure_from starts from that ground state, whose runs its time leaves out, and so does one with relaxed_again_from, which then relaxes the crystal by its own method. Runs on elements and free atoms, which many crystals share, are mostly left out too. Machines differ, so like runs' times can differ severalfold. K-points are counted before symmetry."], "calculated": {"the local density approximation": [{"method": "LDA", "program": "our DFT code", "notes": ["Its PAW files were made for PBE, and in tests two programs' LDA formation energies typically differed by 0.01 eV per atom, and by 0.02 in oxides."], "values": {"formation energy": -0.11}, "vCPU_hours": 0.03, "longest_run": "Our DFT code, LDA relaxation (4 atoms, 3,456 k-points, 4 steps): 6 s on 4 vCPUs (AMD EPYC)"}], "GGAs": [{"method": "AM05", "program": "VASP 6.6.1", "values": {"formation energy": -0.07}}, {"method": "BLYP", "program": "our DFT code", "values": {"formation energy": -0.175}, "vCPU_hours": 0.03, "longest_run": "Our DFT code, BLYP relaxation (4 atoms, 3,456 k-points, 5 steps): 7 s on 4 vCPUs (AMD EPYC)"}, {"method": "PBE", "program": "our DFT code", "values": {"formation energy": -0.099}, "vCPU_hours": 0.028, "longest_run": "Our DFT code, PBE relaxation (4 atoms, 3,456 k-points, 4 steps): 6 s on 4 vCPUs (AMD EPYC)"}, {"method": "PBEsol", "program": "our DFT code", "values": {"formation energy": -0.089}, "vCPU_hours": 0.027, "longest_run": "Our DFT code, PBEsol relaxation (4 atoms, 3,456 k-points, 4 steps): 7 s on 4 vCPUs (AMD EPYC)"}, {"method": "revPBE", "program": "our DFT code", "values": {"formation energy": -0.091}, "vCPU_hours": 0.028, "longest_run": "Our DFT code, revPBE relaxation (4 atoms, 686 k-points, 5 steps): 6 s on 4 vCPUs (AMD EPYC)"}, {"method": "RPBE", "program": "our DFT code", "values": {"formation energy": -0.091}, "vCPU_hours": 0.029, "longest_run": "Our DFT code, RPBE relaxation (4 atoms, 3,456 k-points, 4 steps): 8 s on 4 vCPUs (AMD EPYC)"}], "GGAs with dispersion forces": [{"method": "BEEF-vdW", "program": "VASP 6.6.1", "values": {"formation energy": -0.094}}, {"method": "optB86b-vdW", "program": "VASP 6.6.1", "values": {"formation energy": -0.113}}, {"method": "optB88-vdW", "program": "VASP 6.6.1", "values": {"formation energy": -0.145}}, {"method": "PBE+D3", "program": "our DFT code", "values": {"formation energy": -0.105}, "vCPU_hours": 0.028, "longest_run": "Our DFT code, PBE+D3 relaxation (4 atoms, 3,456 k-points, 4 steps): 8 s on 4 vCPUs (AMD EPYC)"}, {"method": "rev-vdW-DF2", "program": "VASP 6.6.1", "values": {"formation energy": -0.115}}, {"method": "revPBE+D3", "program": "our DFT code", "values": {"formation energy": -0.103}, "vCPU_hours": 0.028, "longest_run": "Our DFT code, revPBE+D3 relaxation (4 atoms, 3,456 k-points, 4 steps): 6 s on 4 vCPUs (AMD EPYC)"}, {"method": "rVV10", "program": "VASP 6.6.1", "values": {"formation energy": -0.098}}, {"method": "vdW-DF-cx", "program": "VASP 6.6.1", "values": {"formation energy": -0.095}}, {"method": "vdW-DF2", "program": "VASP 6.6.1", "values": {"formation energy": -0.155}}, {"method": "vdW-DF3-opt2", "program": "VASP 6.6.1", "values": {"formation energy": -0.116}}], "meta-GGAs": [{"method": "LAK", "program": "VASP 6.6.1", "values": {"formation energy": -0.084}}, {"method": "MS2", "program": "VASP 6.6.1", "values": {"formation energy": -0.099}}, {"method": "r²SCAN", "program": "our DFT code", "values": {"formation energy": -0.084, "cohesive energy": 3.17}, "vCPU_hours": 0.036, "longest_run": "Our DFT code, r²SCAN relaxation (4 atoms, 686 k-points, 3 steps): 8 s on 4 vCPUs (Intel Xeon Platinum 8259CL)"}, {"method": "r²SCAN", "program": "VASP 6.6.1", "values": {"formation energy": -0.086, "cohesive energy": 3.18}}, {"method": "r²SCAN+D3", "program": "our DFT code", "values": {"formation energy": -0.087}, "vCPU_hours": 0.036, "longest_run": "Our DFT code, r²SCAN+D3 relaxation (4 atoms, 3,456 k-points, 4 steps): 8 s on 4 vCPUs (AMD EPYC)"}, {"method": "r²SCAN+D4", "program": "our DFT code", "values": {"formation energy": -0.075}, "vCPU_hours": 0.031, "longest_run": "Our DFT code, r²SCAN+D4 relaxation (4 atoms, 3,456 k-points, 5 steps): 8 s on 4 vCPUs (AMD EPYC)"}, {"method": "r²SCAN+rVV10", "program": "our DFT code", "values": {"formation energy": -0.08, "cohesive energy": 3.29}, "vCPU_hours": 0.044, "longest_run": "Our DFT code, r²SCAN+rVV10 relaxation (4 atoms, 686 k-points, 4 steps): 6 s on 4 vCPUs (AMD EPYC)"}, {"method": "SCAN", "program": "VASP 6.6.1", "values": {"formation energy": -0.1}}], "hybrid functionals": [{"method": "B3LYP", "program": "our DFT code", "values": {"formation energy": -0.18}, "vCPU_hours": 0.16, "longest_run": "Our DFT code, B3LYP relaxation (4 atoms, 500 k-points, 4 steps): 28 s on 16 vCPUs (AMD EPYC)"}, {"method": "HSE06", "program": "our DFT code", "values": {"formation energy": -0.106}, "vCPU_hours": 0.33, "longest_run": "Our DFT code, HSE06 relaxation (4 atoms, 500 k-points, 4 steps): 66 s on 16 vCPUs (Intel Xeon)"}, {"method": "HSE06+D3", "program": "our DFT code", "values": {"formation energy": -0.112}, "vCPU_hours": 0.21, "longest_run": "Our DFT code, HSE06+D3 relaxation (4 atoms, 500 k-points, 4 steps): 36 s on 16 vCPUs (Intel Xeon)"}, {"method": "HSEsol", "program": "our DFT code", "values": {"formation energy": -0.1}, "vCPU_hours": 0.1, "longest_run": "Our DFT code, HSEsol relaxation (4 atoms, 500 k-points, 2 steps): 14 s on 16 vCPUs (AMD EPYC)"}, {"method": "PBE0", "program": "our DFT code", "values": {"formation energy": -0.106}, "vCPU_hours": 0.34, "longest_run": "Our DFT code, PBE0 relaxation (4 atoms, 500 k-points, 4 steps): 67 s on 16 vCPUs (Intel Xeon)"}, {"method": "r²SCAN0", "program": "our DFT code", "values": {"formation energy": -0.087}, "vCPU_hours": 0.19, "longest_run": "Our DFT code, r²SCAN0 relaxation (4 atoms, 500 k-points, 2 steps): 33 s on 16 vCPUs (Intel Xeon)"}, {"method": "r²SCANh", "program": "our DFT code", "values": {"formation energy": -0.086}, "vCPU_hours": 0.097, "longest_run": "Our DFT code, r²SCANh relaxation (4 atoms, 500 k-points, 2 steps): 13 s on 16 vCPUs (AMD EPYC)"}]}, "without_a_value": [{"methods": ["revTPSS in VASP"], "why": "Our set-up doesn't run it."}, {"methods": ["OFR2 in VASP"], "why": "Our set-up doesn't run it."}]}